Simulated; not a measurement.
{"formula": "Ca2Ti3O8", "space_group": "C2/m", "property": "point defect", "of": {"defect": "La on Ca's site"}, "method": {"name": "HSE06 supercell at one k-point, with the atoms held where r²SCAN left them after a search in PBEsol, and corrected for its size", "program": "VASP 6.6.1, with our DFT code for the band gap and the permittivities, and pydefect 0.10.1 for the correction", "known_error": "Twenty donors' levels were 0.13 eV from measured ones on average, but the eight deeper than 0.1 eV were 0.3 off and the worst 1.2."}, "notes": ["Charges from +1 to −1 were calculated, in a supercell of 78 atoms whose images lie 10.1 Å apart. There, at one mean-value k-point, away from Γ, VASP relaxed ten defect structures with PBEsol, and then, with r²SCAN, the best at each charge that the defect held. A relaxation stops, often at its first step in the second functional, once it is predicted to gain under 4 meV more in the first or 8 meV in the second, and that gain is counted. One that runs out of steps may have up to 50 meV left. The size correction (after Kumagai and Oba) uses a static permittivity of 11 to 65 by axis.", "Only the nearest neighbours are listed, so longer bonds may be left out.", "In such a compound of Ti, HSE06's gap may be too wide as well as too narrow, and the levels' depths err with it.", "The remaining notes are on the crystal's structure and ground state.", "In a wide-gap oxide of Ti, V, Nb, Ta, Mo or W, the gap in r²SCAN is typically 0 to 15% below the measured edge of absorption, by our tests."], "caution": "Some of these results are doubtful; see the notes after them.", "values": {"host_band_gap_eV": 4.42, "stable_charges": null, "transition_levels": [{"charges": "+1/0", "above_valence_band_eV": null, "below_conduction_band_eV": null}]}, "structure": {"cell": {"a": 11.134, "b": 6.07, "c": 5.05, "beta": 110.51}, "sites": [["Ca", "4i", 0.2747, 0, 0.8382], ["Ti", "2a", 0, 0, 0], ["Ti", "4h", 0, 0.2662, 0.5], ["O", "4i", 0.0994, 0, 0.4054], ["O", "4i", 0.3965, 0, 0.548], ["O", "8j", 0.1037, 0.2201, 0.8933]], "relaxed_in": "r²SCAN", "starting_structure": "a calculated one from the Materials Project"}, "ground_state": {"method": "r²SCAN", "program": "our DFT code", "energy_above_hull_meV_per_atom": 9, "magnetic_order": "none"}, "notes_on_the_results": {"notes": ["VASP then ran HSE06 on two of the defect's structures and on the perfect cell, with the atoms held. Those are the states that were stable in r²SCAN or might become so, with any other spin that lay lowest in PBEsol but that neither of the two could hold, and the hybrid hasn't tested any other charge. The valence-band top is the perfect cell's highest level, moved by r²SCAN's step from its k-point to the true top, and the gap of 4.4 eV is HSE06's by our DFT code.", "The study in r²SCAN has these doubts. An electron traps itself beside it by 0.64 eV, and in the perfect crystal by 0.53 eV, so the defect hardly binds it, and the energy and levels at a charge of 0 aren't counted. The hybrid ran only on its structures, so a level beside a charge of 0 isn't settled here either.", "As the Fermi level rises through the gap, the defect's charge seems to go from +1 to 0. (+1/0) isn't settled, and came out 4.02 eV above the valence-band top and 0.40 eV below the conduction-band bottom. No negative state was found to be stable in the gap (but no starting structure put a second electron into the first one's distortion).", "Counting from the valence-band top, the study from r²SCAN's energies, in the same gap, has (+1/0) at 3.78 eV. That study's energy at a charge of 0 isn't plain r²SCAN's, whose self-interaction tends to spread a carrier. The trapped electron's energy is taken from its orbital, as calculated in the same structure without that carrier. Not all of that study's levels are settled.", "At a charge of +1, it has 6 O at 2.31 to 2.47 Å, where Ca had 6 O at 2.30 to 2.42 Å. At a charge of 0, with one unpaired electron and 90% of the atoms' spin on two Ti, it has 6 O at 2.31 to 2.46 Å, where Ca had 6 O at 2.30 to 2.42 Å.", "With self-interaction taken out, the study in r²SCAN traps an electron 0.64 eV from the conduction-band bottom, at a charge of 0. Methods can differ by half an eV or more on such a carrier, even on one structure.", "Where La has a partly filled d or f shell, its levels are less sure, since its structures and spins come from semilocal functionals, and a hybrid too can misplace such a shell. At a charge of −1 the extra electrons spread widely from each of the search's usual starting structures that settled in PBEsol, whose conduction band lies too low. So four distorted starting structures were relaxed again at a k-point where that band lies 0.12 eV higher. None gave a settled structure with those electrons localised in the gap. A DX centre isn't ruled out."]}, "run_times": {"this_property": ["Our DFT code, r²SCAN single point (13 atoms, 60 k-points): 7 s on 4 vCPUs (Intel Xeon 6975P-C).", "Our DFT code, HSE06 single point with band energies (13 atoms, 32 k-points, bands at 7 k-points): 51 s on 16 vCPUs (AMD EPYC).", "Our DFT code, r²SCAN single point with band energies (13 atoms, 135 k-points, bands at 4 k-points): 11 s on 4 vCPUs (AMD EPYC).", "Our DFT code, r²SCAN DFPT Γ-point phonons, permittivity and Born charges with their ground state (13 atoms, 60 k-points, further k-points of its own for the field's response): 38 s on 4 vCPUs (AMD EPYC 9R45).", "pydefect, finite-size charge corrections, 17 runs: 2 to 3 s each on 4 vCPUs (AMD EPYC), summing to 42 s.", "Its runs, timed or not, include those on the perfect crystal, and the semilocal search for the defect's structures."]}}